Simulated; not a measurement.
{"material": "amorphous As₆Se₈₇Te₇", "nominal_atomic_percent": {"As": 6.0, "Se": 87.0, "Te": 7.0}, "how_its_cells_were_made": "A learned potential (a NEP) cooled 6 melts of about 100 atoms (starting temperature 1200 K) at 0.7 K/ps, under 0.3 GPa, and another, PET-MAD, annealed them. VASP, in r²SCAN+rVV10 without spin, then relaxed each glass's atoms and volume at 0 K. The melts were cooled under a load, which was chosen to bring six trial glasses near their measured densities. So fast a quench leaves more disorder than a real glass has, and the composition may really crystallise or unmix.", "cell": "Number 4 of 6. One cell's values scatter about the glass's.", "atoms_in_the_cell": {"As": 6, "Se": 87, "Te": 7}, "structure": {"method": "A learned potential's quench, last relaxed in r²SCAN+rVV10 by our DFT code.", "cubic_cell_side_angstrom": 14.678, "positions_angstrom": {"As": [[2.28, 7.0, 9.18], [13.45, 2.75, 2.83], [3.33, 11.44, 0.63], [12.59, 0.0, 1.59], [6.43, 2.27, 5.59], [0.65, 5.6, 12.58]], "Se": [[10.84, 6.8, 8.63], [6.2, 7.73, 13.91], [13.13, 11.66, 2.89], [2.3, 4.89, 1.08], [8.0, 4.64, 12.92], [6.91, 1.49, 12.51], [4.86, 2.6, 12.01], [10.49, 6.92, 6.33], [7.21, 10.01, 10.68], [8.16, 5.0, 10.59], [2.06, 2.52, 4.02], [0.03, 7.72, 9.76], [9.71, 11.29, 1.95], [13.74, 7.1, 6.29], [8.86, 4.11, 1.85], [14.25, 11.73, 9.21], [11.87, 1.09, 11.81], [9.1, 12.75, 8.74], [5.89, 13.08, 4.2], [13.64, 6.17, 2.49], [7.24, 4.21, 6.8], [7.01, 10.17, 8.38], [10.33, 2.28, 10.5], [4.85, 1.18, 8.64], [13.63, 2.42, 6.64], [9.28, 2.2, 0.55], [2.08, 7.82, 2.96], [12.81, 13.65, 8.94], [13.64, 4.22, 11.48], [7.0, 1.51, 0.23], [10.8, 9.09, 9.34], [4.79, 4.83, 8.84], [12.44, 11.26, 12.08], [0.35, 9.13, 11.62], [2.5, 14.47, 13.68], [4.83, 6.0, 13.26], [10.43, 1.49, 8.27], [3.8, 1.05, 0.52], [0.77, 5.53, 5.72], [8.2, 7.56, 6.22], [8.5, 1.51, 4.6], [0.37, 14.59, 1.82], [10.24, 12.25, 12.25], [7.1, 14.1, 2.37], [3.88, 14.28, 2.35], [11.34, 11.79, 6.04], [7.07, 1.15, 9.43], [7.37, 11.75, 5.43], [3.04, 9.2, 14.32], [2.23, 10.27, 10.79], [0.33, 4.1, 7.51], [3.78, 12.58, 13.24], [0.95, 3.81, 14.19], [3.91, 8.1, 1.53], [8.47, 13.52, 6.65], [5.61, 3.38, 3.61], [7.07, 5.87, 5.09], [6.38, 6.29, 9.82], [5.7, 10.88, 1.2], [2.92, 4.93, 10.3], [11.02, 8.12, 3.06], [13.85, 12.25, 13.64], [3.66, 4.1, 4.7], [12.59, 2.22, 0.58], [6.77, 12.73, 0.4], [12.64, 13.67, 6.62], [9.52, 13.36, 2.88], [11.4, 3.18, 7.01], [3.52, 9.74, 7.47], [2.74, 0.55, 5.07], [12.1, 0.97, 3.75], [9.44, 9.67, 3.75], [10.6, 14.35, 13.19], [11.64, 5.3, 12.05], [12.26, 4.68, 3.67], [5.54, 8.51, 7.57], [0.99, 11.81, 7.34], [1.95, 0.83, 7.39], [4.53, 4.53, 0.42], [3.76, 0.96, 10.81], [12.86, 10.0, 6.4], [9.64, 3.47, 3.98], [9.4, 8.95, 11.15], [8.44, 6.67, 13.92], [14.01, 7.17, 13.82], [3.54, 8.34, 10.78], [1.81, 10.05, 3.78]], "Te": [[14.25, 10.59, 0.86], [13.39, 8.6, 4.18], [2.95, 13.31, 8.08], [3.88, 10.62, 5.08], [12.09, 5.68, 14.56], [7.23, 13.44, 10.37], [0.37, 13.14, 3.89]]}}, "density": {"method": "The volume that VASP's r²SCAN+rVV10 gave after the learned potential's quench.", "known_error": "It was about 4% under the measured density in 32 chalcogenide glasses and films.", "g_per_cm3": 4.31}, "thermal_conductivity": {"method": "Calculated by the harmonic theory of Allen and Feldman, in r²SCAN+rVV10 without spin, by our plane-wave PAW DFT code. That relaxed the cell's atoms again at its volume, to 0.003 eV/Å, and found its force constants by perturbation theory, at 300 eV and Γ. They were interpolated to 4×4×4 wavevectors, with the long-ranged forces of the Born charges. A mode's diffusivity sums its couplings to the others by the heat flux, and we gave that sum's delta function a Gaussian's standard deviation of 0.34 meV, which is four spacings of the lower half of the modes. The modes have Bose–Einstein statistics, and the structure is frozen at every temperature. Anharmonicity, the long free paths of sound waves, any electrons' heat and a film's interfaces are left out.", "known_error": "It usually reads low, and it failed its check on changes. For about 35 chalcogenide glasses and films at room temperature, it gave a median of about 0.75 of the measured value, and 0.6 to 1.15 for eight in ten. Most bulk selenides read about 0.7, as did Ge₂Sb₂Te₅, the best-measured film, while one laboratory's films and two Te-rich glasses mostly read high. It followed the changes among bulk Ge–Ga–Se glasses, but among like tellurides it did worse than assuming none. Other temperatures are unchecked, and many such glasses soften or crystallise below 600 K.", "at_300_k_w_per_m_k": 0.121, "along_x_y_and_z_at_300_k_w_per_m_k": [0.121, 0.122, 0.12], "by_temperature_w_per_m_k": {"100 K": 0.113, "150 K": 0.118, "200 K": 0.12, "250 K": 0.121, "300 K": 0.121, "400 K": 0.122, "500 K": 0.122, "600 K": 0.122}}, "dielectric_response": {"method": "Perturbation theory in r²SCAN+rVV10 by our DFT code, on one shifted k-point, with the ions' part from the harmonic modes at Γ. One soft mode can dominate that part in a cell.", "known_error": "These weren't checked against measurements, and defect levels in a quenched cell's gap can inflate them. In 99 chalcogenide cells the electronic constant was a median 6% above that of a method in VASP, and the static one 9%.", "electronic_dielectric_constant": 8.11, "static_dielectric_constant": 11.2, "mean_born_charges_e": {"As": 1.5, "Se": -0.2, "Te": 1.16}}, "run_times": ["r²SCAN+rVV10 relaxation, perturbation theory with a field and Allen–Feldman sums in our DFT code (100 atoms): 1,681 s on 16 vCPUs (AMD EPYC)."]}